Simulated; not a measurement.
{"formula": "Hf7As2P2", "space_group": "Imm2", "property": "electric field gradients and quadrupole couplings", "method": {"name": "r²SCAN", "program": "dft", "known_error": "In our tests on 74 crystals, 83 quadrupole couplings of various elements lay typically 10% from the measured ones, and within 25% four times in five, though small ones can be far off."}, "notes": ["The gradients are for atoms at rest. Vzz is the tensor's principal value of largest size. A coupling is the size of eQVzz/h, for the isotope's tabulated quadrupole moment Q (Stone, IAEA, INDC(NDS)-0833, 2021). A site's number counts its element's sites in the structure's order.", "Spin–orbit coupling is left out, which can move the gradients at and beside Hf. In our tests it moved some heavy elements' by next to nothing, and Bi's in Bi₂Se₃ by over half."], "caution": "Some of these results are doubtful; see the notes after them.", "values": {"sites": {"Hf1": {"Vzz_1e21_V_per_m2": -8.89, "asymmetry": 0.49, "isotope": "177Hf", "quadrupole_coupling_size_MHz": 725, "highest_NQR_line_MHz": 151}, "Hf2": {"Vzz_1e21_V_per_m2": 9.9, "asymmetry": 0.49, "isotope": "177Hf", "quadrupole_coupling_size_MHz": 806, "highest_NQR_line_MHz": 169}, "Hf3": {"Vzz_1e21_V_per_m2": -1.45, "asymmetry": 0.13, "isotope": "177Hf", "quadrupole_coupling_size_MHz": 118, "highest_NQR_line_MHz": 25.3}, "Hf4": {"Vzz_1e21_V_per_m2": -2.56, "asymmetry": 0.48, "isotope": "177Hf", "quadrupole_coupling_size_MHz": 208, "highest_NQR_line_MHz": 43.6}, "As1": {"Vzz_1e21_V_per_m2": 4.22, "asymmetry": 0.92, "Vzz_axis": "along b", "isotope": "75As", "quadrupole_coupling_size_MHz": 31.7, "highest_NQR_line_MHz": 18.0}, "As2": {"Vzz_1e21_V_per_m2": 2.39, "asymmetry": 0.38, "Vzz_axis": "along b", "isotope": "75As", "quadrupole_coupling_size_MHz": 18.0, "highest_NQR_line_MHz": 9.22}, "P": {"Vzz_1e21_V_per_m2": 2.79, "asymmetry": 0.95}}}, "structure": {"cell": {"a": 3.555, "b": 14.025, "c": 8.239}, "sites": [["Hf", "2a", 0, 0, 0], ["Hf", "4d", 0, 0.1168, 0.4112], ["Hf", "4d", 0, 0.3227, 0.6193], ["Hf", "4d", 0, 0.3504, 0.2394], ["As", "2a", 0, 0, 0.6723], ["As", "2b", 0, 0.5, 0.7591], ["P", "4d", 0, 0.2476, 0.9222]], "relaxed_in": "r²SCAN", "starting_structure": "a calculated one from the Alexandria database"}, "ground_state": {"method": "r²SCAN", "program": "dft", "energy_above_hull_meV_per_atom": 24, "magnetic_order": "none"}, "notes_on_the_results": {"notes": ["By Löwdin's projections, As1's p orbital along the axis of Vzz holds 1.27 electrons, and the two across it 1.30 each on average; As2's p orbital along the axis of Vzz holds 1.24 electrons, and the two across it 1.28 each on average. These counts move charge from anions to cations, so they compare only between sites with like neighbours, and to about 0.03 electron. In our tests an imbalance of under 0.2 electron followed the gradient poorly.", "At Hf1, Hf2, Hf3, Hf4 and P, a coarser mesh of k-points may change the gradient by up to a quarter, or by 0.04 × 10²¹ V/m² where it is small.", "Where the asymmetry is near 1, Vzz's sign and axis say little."]}, "run_times": {"this_property": ["r²SCAN single point with electric field gradients, 2 runs (11 atoms): 34 s (480 k-points) and 88 s (1,080 k-points) on 16 vCPUs (Intel Xeon).", "r²SCAN single point (11 atoms, 480 k-points): 33 s on 16 vCPUs (AMD EPYC).", "Together these used 41 vCPU-minutes."]}}